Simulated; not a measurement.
{"formula": "CdSnP2", "space_group": "I-42d", "property": "shifts of the vibrations at Γ with pressure", "method": {"name": "harmonic modes at Γ, from force constants by displacements in r²SCAN+rVV10, in cells with 2% less and more volume, with the shape and atoms relaxed", "program": "The DFT code, with our own scripts for the modes and their slopes", "known_error": "In our tests on 14 insulators without moments, half of 62 measured slopes, all under 10 cm⁻¹ per GPa, were met within 0.4, and nine in ten within 1.1."}, "notes": ["A Grüneisen parameter is −d ln ν/d ln V, and a slope is that times the frequency over the bulk modulus, both at zero pressure and 0 K.", "In our tests, two codes' Grüneisen parameters differed by up to 0.15 for lines above 170 cm⁻¹, and mostly by up to 0.4 for those from 90 to 150, and none under 90 was compared. For a line near 90 cm⁻¹ that pressure softens fast, they were −5.9 and −4.4.", "Polar modes are taken at their transverse frequencies.", "The values leave out spin–orbit coupling."], "caution": "The crystal's structure or ground state is in some doubt; see the notes after the results.", "structure": {"cell": {"a": 5.91, "c": 11.553}, "sites": [["Cd", "4a", 0, 0, 0], ["Sn", "4b", 0, 0, 0.5], ["P", "8d", 0.2571, 0.25, 0.125]], "relaxed_in": "r²SCAN+rVV10", "starting_structure": "a calculated one from the Materials Project"}, "values": {"highest_mode_slope_cm-1_per_GPa": 6.7, "highest_mode_gruneisen_parameter": 1.29, "least_gruneisen_parameter_of_modes_from_50_cm-1": -1.8, "modes": [{"frequency_cm-1": 58, "symmetry": "E", "allowed_in": "Raman and infrared", "gruneisen_parameter": -1.8, "slope_cm-1_per_GPa": -1.6, "kinetic_energy_and_motion": "Cd 71%, Sn 16%"}, {"frequency_cm-1": 74, "symmetry": "B2", "allowed_in": "Raman and infrared", "gruneisen_parameter": -0.1, "slope_cm-1_per_GPa": -0.1, "kinetic_energy_and_motion": "Cd 49%, Sn 42%"}, {"frequency_cm-1": 76, "symmetry": "B1", "allowed_in": "Raman", "gruneisen_parameter": 0.1, "slope_cm-1_per_GPa": 0.1, "kinetic_energy_and_motion": "Cd 70%, Sn 22%"}, {"frequency_cm-1": 94, "symmetry": "E", "allowed_in": "Raman and infrared", "gruneisen_parameter": 0.0, "slope_cm-1_per_GPa": 0.0, "kinetic_energy_and_motion": "Sn 61%, Cd 27%"}, {"frequency_cm-1": 147, "symmetry": "E", "allowed_in": "Raman and infrared", "gruneisen_parameter": 1.3, "slope_cm-1_per_GPa": 2.9, "kinetic_energy_and_motion": "Sn 50%, Cd 47%"}, {"frequency_cm-1": 174, "symmetry": "B1", "allowed_in": "Raman", "gruneisen_parameter": 0.91, "slope_cm-1_per_GPa": 2.4, "kinetic_energy_and_motion": "Sn 71%, Cd 27%"}, {"frequency_cm-1": 277, "symmetry": "B2", "allowed_in": "Raman and infrared", "gruneisen_parameter": 1.34, "slope_cm-1_per_GPa": 5.5, "kinetic_energy_and_motion": "P 82%; stretches Cd–P"}, {"frequency_cm-1": 280, "symmetry": "E", "allowed_in": "Raman and infrared", "gruneisen_parameter": 1.53, "slope_cm-1_per_GPa": 6.3, "kinetic_energy_and_motion": "P 85%; stretches Cd–P"}, {"frequency_cm-1": 287, "symmetry": "A2", "allowed_in": "neither Raman nor infrared", "gruneisen_parameter": 1.32, "slope_cm-1_per_GPa": 5.6, "kinetic_energy_and_motion": "P 100%; stretches Cd–P"}, {"frequency_cm-1": 299, "symmetry": "A1", "allowed_in": "Raman", "gruneisen_parameter": 1.33, "slope_cm-1_per_GPa": 5.9, "kinetic_energy_and_motion": "P 100%; stretches Cd–P and Sn–P"}, {"frequency_cm-1": 311, "symmetry": "E", "allowed_in": "Raman and infrared", "gruneisen_parameter": 1.39, "slope_cm-1_per_GPa": 6.4, "kinetic_energy_and_motion": "P 79%, Sn 18%; stretches Sn–P and Cd–P"}, {"frequency_cm-1": 330, "symmetry": "A2", "allowed_in": "neither Raman nor infrared", "gruneisen_parameter": 1.29, "slope_cm-1_per_GPa": 6.3, "kinetic_energy_and_motion": "P 100%; stretches Sn–P"}, {"frequency_cm-1": 338, "symmetry": "E", "allowed_in": "Raman and infrared", "gruneisen_parameter": 1.37, "slope_cm-1_per_GPa": 6.8, "kinetic_energy_and_motion": "P 86%; stretches Sn–P"}, {"frequency_cm-1": 339, "symmetry": "B1", "allowed_in": "Raman", "gruneisen_parameter": 1.33, "slope_cm-1_per_GPa": 6.7, "kinetic_energy_and_motion": "P 90%; stretches Sn–P and Cd–P"}, {"frequency_cm-1": 350, "symmetry": "B2", "allowed_in": "Raman and infrared", "gruneisen_parameter": 1.29, "slope_cm-1_per_GPa": 6.7, "kinetic_energy_and_motion": "P 88%; stretches Sn–P"}], "bulk_modulus_GPa": 68, "percent_change_of_axes_for_1_percent_of_volume": {"a": 0.33, "c": 0.33}}, "ground_state": {"method": "r²SCAN+rVV10", "program": "dft", "energy_above_hull_meV_per_atom": 0, "magnetic_order": "none"}, "notes_on_the_results": {"notes": ["A separate calculation of its harmonic spectrum, by frozen waves, found no imaginary mode at its own wavevectors.", "The remaining notes are on the crystal's structure and ground state.", "At its size, the gap in r²SCAN+rVV10 is typically 20 to 40% too narrow, by our tests, and can be under half the real one."]}, "run_times": {"this_property": ["r²SCAN+rVV10 relaxation in a fixed cell, 5 runs (8 atoms, 200 k-points): from 5 s (1 step) to 9 s (3 steps) on 16 vCPUs (AMD EPYC), summing to 38 s.", "r²SCAN+rVV10 finite-difference Γ-point phonons with their ground state, 4 runs (8 atoms): from 32 s (147 k-points) to 2.0 min (432 k-points) on 16 vCPUs (AMD EPYC), summing to 5.5 min.", "Together these used 98 vCPU-minutes."]}}